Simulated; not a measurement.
{"formula": "YOs2", "space_group": "P6_3/mmc", "property": "relaxed structure and ground state", "method": {"name": "r²SCAN", "program": "dft", "spin_orbit_shift_from": {"band gap": "r²SCAN+SOC", "formation energy": "r²SCAN+SOC"}, "in_general": "The crystal is relaxed with density functional theory in a plane-wave PAW code, using r²SCAN, a meta-GGA functional, with spin. DFT starts from a learned potential's guess (PET-MAD or PET-OMat) where that lies near the starting structure, and from the starting structure too where the guess goes far. A few collinear magnetic orders are tried wherever a moment survives, and the relaxation keeps the starting symmetry unless such an order lowers it. All this is at 0 K, for perfectly ordered crystals, without zero-point energy, spin–orbit coupling, a Hubbard U or long-range dispersion forces."}, "values": {"volume_Å3_per_atom": 17.87, "density_g_per_cm3": 14.54, "formation_energy_eV_per_atom": -0.328, "cohesive_energy_eV_per_atom": 7.12, "band_gap_eV": 0.0, "formation_energy_with_spin_orbit_eV_per_atom": -0.357, "band_gap_with_spin_orbit_eV": 0.0, "magnetic_order": "none"}, "structure": {"cell": {"a": 5.27, "c": 8.915}, "sites": [["Y", "4f", "1/3", "2/3", 0.0657], ["Os", "2a", 0, 0, 0], ["Os", "6h", 0.8289, 0.6578, 0.25]], "relaxed_in": "r²SCAN", "starting_structure": "a calculated one from the Materials Project", "before_relaxation": {"space_group": "P6_3/mmc", "cell": {"a": 5.278, "c": 8.931}, "sites": [["Y", "4f", "1/3", "2/3", 0.0657], ["Os", "2a", 0, 0, 0], ["Os", "6h", 0.8288, 0.6576, 0.25]]}}, "notes_on_the_results": {"notes": ["Relaxed YOs₂: space group P6_3/mmc, 12 atoms in the primitive cell, 17.87 Å³ per atom, 14.54 g/cm³", "Neighbours: Y has 12 Os (3 at 3.10, 6 at 3.11 and 3 at 3.18 Å) and 4 Y (3 at 3.26 and 1 at 3.29 Å). Os1 has 6 Os at 2.72 Å and 6 Y at 3.10 Å [icosahedron]. Os2 has 6 Os (2 at 2.57, 2 at 2.70 and 2 at 2.72 Å) and 6 Y (4 at 3.11 and 2 at 3.18 Å) [icosahedron].", "Formation energy: −0.328 eV per atom, from hcp Y (space group P6_3/mmc, ferromagnetic in r²SCAN, unlike the real metal; the moments lower it by about 40 meV per atom) and hcp Os (space group P6_3/mmc).", "Cohesive energy: 7.12 eV per atom, from free atoms. The elements' own are Y 4.12, Os 8.12. The calculated values leave out spin–orbit coupling, which lowers the cohesive energy of this crystal by 0.21 eV per atom, to 6.91. That estimate combines the change in its formation energy with those in the elements' own cohesive energies.", "Magnetism: no moments. No lower state came from starting with parallel or opposed spins. The first, coarse run had moments, which died in the relaxation.", "Band gap (r²SCAN): none, so it is a metal. The density of states at the Fermi level, averaged over about 0.1 eV, is 1.00 per eV per atom.", "In r²SCAN it is a metal with spin–orbit coupling and without it. The coupling lowers the density of states at the Fermi level by 0.02 per eV per atom, to 0.98.", "In r²SCAN the coupling lowers the formation energy by 0.029 eV per atom, to −0.357."]}, "run_times": {"this_calculation": ["r²SCAN single point, 14 runs (12 atoms): from 9 s (196 k-points, light settings) to 38 s (196 k-points, spin-polarised, light settings) on 4 vCPUs (AMD EPYC), summing to 5.0 min.", "r²SCAN single point, 5 runs (spin-polarised, light settings): from 10 s (12 atoms, 196 k-points) to 28 s (24 atoms, 96 k-points) on 16 vCPUs (AMD EPYC), summing to 1.7 min.", "r²SCAN relaxation, 2 runs (12 atoms, 245 k-points, spin-polarised, 6 steps): 18 s each on 16 vCPUs (AMD EPYC).", "r²SCAN single point with band energies (12 atoms, 320 k-points, bands at 125 k-points): 11 s on 16 vCPUs (AMD EPYC).", "r²SCAN single point with density of states (12 atoms, 144 k-points, 1,152-point k-mesh for the density of states): 9 s on 16 vCPUs (AMD EPYC).", "r²SCAN+SOC single point with density of states (12 atoms, 144 k-points, 1,152-point k-mesh for the density of states): 26 s on 16 vCPUs (AMD EPYC).", "Together these used 69 vCPU-minutes."]}}